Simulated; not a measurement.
{"formula": "ScFe4Zn", "space_group": "F-43m", "property": "optical response and colour of a metal", "method": {"name": "r²SCAN", "program": "dft", "known_error": "In our tests on 21 metals, its reflectance near 633 nm missed the measured one by 4 percentage points in the median, but by 19 to 28 in copper, TiN and AuAl₂, and in an earlier test by 38 in VN."}, "notes": ["The spectrum is that of independent particles, without local fields or spin–orbit coupling. The free electrons' damping isn't calculated, but taken as 0.1 eV. The transitions between bands are smeared by 0.1 eV, and their lifetimes, which would smooth peaks and dips, are left out.", "A reflectance is a flat surface's at normal incidence, and the colour is that of its mirror reflection in daylight. They and ε are means over polarisations. The film is free-standing and has that mean ε, and the sunlight is AM1.5G. The sphere is far smaller than the wavelength, and a value for a range is a mean over photon energy.", "These are the figures of the magnetic order that is given, and can change much with that order. The plasma energy and colour can be far off if the moments are false.", "The lowest plasmon is taken as the first energy at which ε₁ rises through zero with an ε₂ under 2, or under 5 if that zero is sharp. The strongest peak of energy loss can lie far higher. Over 8 eV ε₁ often grazes zero, so the plasmon can be many eV wide, and another zero could have counted. Its energy hasn't been tested against measurement.", "The remaining notes are on the crystal's structure and ground state.", "r²SCAN puts the magnetic metals Cr, Fe and Co too low in energy beside many of their compounds, so one that has been made can seem unstable, most of all where that element is among its competing phases.", "r²SCAN can give a metal moments that are too large, or that the real one lacks, and can choose the wrong order."], "structure": {"cell": {"a": 6.929}, "sites": [["Sc", "4a", 0, 0, 0], ["Fe", "16e", 0.6256, 0.6256, 0.6256], ["Zn", "4c", 0.25, 0.25, 0.25]], "relaxed_in": "r²SCAN", "starting_structure": "a calculated one from the Alexandria database"}, "values": {"unscreened_plasma_energy_of_free_electrons_eV": 3.73, "lowest_plasmon_eV": 14.57, "interband_onset_eV": null, "reflectance_percent": {"450 nm": 51, "550 nm": 56, "633 nm": 56, "650 nm": 58}, "permittivity_at_633_nm": {"ε1": -3.9, "ε2": 17}, "interband_ε2": {"0.5 eV": 69, "0.75 eV": 76, "1 eV": 50, "1.25 eV": 35, "1.5 eV": 32, "2 eV": 17, "3 eV": 13, "5 eV": 7.7}, "plasmonic_quality_−ε1/ε2_at_633_nm": 0.22, "colour_CIELAB": {"L*": 79, "a*": -1, "b*": 4, "C*": 4}, "sunlight_absorbed_by_an_opaque_piece_percent": 37, "daylight_through_a_10_nm_film_percent": 25, "absorption_of_a_small_sphere_in_water_um2_per_um3": {"400 to 700 nm": 17, "700 to 1350 nm": 4.2}, "mean_interband_ε2_from_800_to_2500_nm": 53}, "ground_state": {"method": "r²SCAN", "program": "dft", "energy_above_hull_meV_per_atom": 113, "magnetic_order": "ferromagnetic"}, "notes_on_the_results": {"notes": ["The mean ε₁ first rises through zero at 0.45 eV, but with an ε₂ of 76 that is too damped to count as a plasmon. The lowest zero that is sharp, or has little loss, is the plasmon at 14.57 eV.", "Up to 8 eV, the mean ε₂ of the transitions between bands has a local peak of 82 at 0.8 eV. It is already over 1 at 0.3 eV, the lowest energy that is looked at, so no onset is given. A clear window, in which it stays under 1 just above the plasmon, is looked for only where the plasmon lies under 5 eV.", "The absorption of a small sphere of it in water has no strong, clear peak between 0.5 and 5 eV, but rises to 69 μm² per μm³ by 5 eV. The sphere's plasmon needs ε₁ near −3.5 and a small ε₂."]}, "run_times": {"this_property": ["r²SCAN single point with independent-particle optics (6 atoms, 1,024 k-points, 101 bands, k·p interpolation between the k-points, spin-polarised): 64 s on 4 vCPUs (Intel Xeon)."]}}